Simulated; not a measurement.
{"formula": "C16H8Br2O4", "space_group": "C2/c", "property": "orbital make-up of the electronic states", "method": {"name": "r²SCAN+rVV10, with Löwdin's projections of the states", "program": "our DFT code", "known_error": "In our tests on 61 crystals, our DFT code and VASP agreed within 0.05 eV on a centre and 1 point on a share nine times in ten, but another choice of orbitals often changes a share by 10 to 60% of itself, and typically moves a centre by 0.1 eV, or by 0.3 for an early metal's d and 0.7 for a metal's p."}, "notes": ["Our DFT code projects the states on free atoms' orbitals, made orthogonal by Löwdin's method, and our own script averages over energy, so counts and shares are approximate.", "A shell's centre is the mean energy of the middle 80% of its filled states, over all its element's atoms, and its marks are the means around their 10% and 90% points. Its count includes its share of the bonds, so a formally empty shell has one too.", "Energies are from the valence-band top, and states are counted down to −12 eV. A shell may have gaps between its marks, so its centre is a mean and needn't be a level. Weight in a distant band can pull a mark far out, and the centre too.", "The shares of the highest filled and the lowest empty state are means over any states that are degenerate with them. Those within 0.3 eV can differ, since a flatter band nearby can outweigh that state.", "The rest of the states lies in shells that aren't named, such as most elements' outer s, or in no orbital, as between the atoms.", "These states are calculated without spin–orbit coupling, which would split Br 4p.", "The remaining notes are on the crystal's structure and ground state.", "In a crystal of molecules, the gap in r²SCAN+rVV10 was typically 35 to 45% narrower than by G₀W₀ in our tests."], "caution": "Some of these results are doubtful; see the notes after them.", "values": {"filled_shells": {"C 2p": {"electrons_per_atom": 2.7, "centre_eV": -5.24, "lower_mark_eV": -10.0, "upper_mark_eV": -0.5}, "H 1s": {"electrons_per_atom": 0.7, "centre_eV": -7.16, "lower_mark_eV": -9.9, "upper_mark_eV": -4.9}, "O 2p": {"electrons_per_atom": 4.1, "centre_eV": -5.83, "lower_mark_eV": -9.6, "upper_mark_eV": -2.8}, "Br 4p": {"electrons_per_atom": 5.0, "centre_eV": -3.12, "lower_mark_eV": -6.3, "upper_mark_eV": -1.4}}, "shares_within_0.3_eV_of_the_valence_band_top_percent": {"C 2p": 93, "Br 4p": 3, "O 2p": 3, "the rest": 1}, "shares_within_0.3_eV_of_the_conduction_band_bottom_percent": {"C 2p": 73, "O 2p": 14, "Br 4p": 3, "H 1s": 1, "the rest": 9}, "shares_of_the_highest_filled_state_percent": {"C 2p": 95, "Br 4p": 4, "the rest": 1}, "shares_of_the_lowest_empty_state_percent": {"C 2p": 73, "O 2p": 16, "Br 4p": 2, "H 1s": 1, "the rest": 8}}, "structure": {"cell": {"a": 13.168, "b": 7.733, "c": 14.031, "beta": 107.39}, "sites": [["C", "8f", 0.0016, 0.0649, 0.1289], ["C", "8f", 0.0374, 0.2241, 0.097], ["C", "8f", 0.0399, 0.2274, 0.7236], ["C", "8f", 0.0423, 0.3416, 0.4179], ["C", "8f", 0.0603, 0.0948, 0.6586], ["C", "8f", 0.0999, 0.1003, 0.3705], ["C", "8f", 0.1125, 0.3544, 0.727], ["C", "8f", 0.1442, 0.1542, 0.6298], ["H", "8f", 0.0509, 0.4748, 0.4412], ["H", "8f", 0.1295, 0.4756, 0.7666], ["H", "8f", 0.1597, 0.0261, 0.3506], ["H", "8f", 0.186, 0.1051, 0.5803], ["O", "8f", 0.127, 0.2668, 0.3982], ["O", "8f", 0.1761, 0.3117, 0.6703], ["Br", "8f", 0.1693, 0.2676, 0.0769]], "relaxed_in": "r²SCAN+rVV10", "starting_structure": "a measured one from the Crystallography Open Database"}, "ground_state": {"method": "r²SCAN+rVV10", "program": "our DFT code", "energy_above_hull_meV_per_atom": 394, "magnetic_order": "none"}, "notes_on_the_results": {"notes": ["What a shell has below the lowest energy that is counted, as in the 2s bands of N, O and F, is left out, so its count can be short. That limit may run through a band here, so the marks and centres of C 2p may depend on it.", "The remaining notes are on the crystal's structure and ground state.", "Its volume ends 5% smaller than in the measured structure from which it began. The calculation leaves out thermal and zero-point expansion."]}, "run_times": {"this_property": ["Our DFT code, r²SCAN+rVV10 single point with density of states (60 atoms, 48 k-points, 405-point k-mesh for the density of states): 2.7 min on 16 vCPUs (Intel Xeon)."]}}